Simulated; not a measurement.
{"formula": "Si3N4", "space_group": "P6_3/m", "property": "a dopant's or impurity's charge states, levels and formation energy", "of": {"defect": "interstitial Fe"}, "series": ["Guests between the atoms in Si3N4 (P6_3/m)", "Fe between the atoms in different crystals"], "results": {"r²SCAN": {"method": {"name": "r²SCAN supercell at one k-point, searched from several starting structures in PBEsol, corrected for its size, and set against HSE06's band edges", "program": "VASP 6.6.1 for the supercells and the alignment of the band edges, and our DFT code for the host's permittivities, gap in HSE06 and competing phases, with our own scripts for the search, the relaxations and the size correction", "known_error": "As it's run here, against 10 measured levels of interstitials (all in Si or Ge), this method was 0.08 eV off on average, or 7% of the gap (18% at worst), where guessing mid-gap is 27% off. Any that it didn't find in the gap (2) count as at its edge. That passed our mark. The tests of the method as it's run here weren't blind: the calculation, and our rules for which values count, were refined after results on those cases had been seen, though nothing was fitted to them. Formation energies were checked only for 8 interstitial 3d metals in Si, and were 0.43 eV (16%) from measured ones on average, and mostly too low.", "formation_energies": "They are VASP's, and aren't shifted to our DFT code's, since no repeat in that code gave one. Only one of the host's elements is set by our DFT code's formation energy of the host. VASP's PAW files here are lighter, and on 247 binary compounds such files' formation energies differed from our DFT code's by 2% on average, but by up to 0.6 eV an ion in oxides."}, "values": {"stable_charges": null, "transition_levels": null, "formation_energy_with_fermi_level_at_valence_band_top_eV": null, "formation_energy_with_fermi_level_in_mid_gap_eV": null}}, "HSE06": {"method": {"name": "HSE06 supercell at one k-point, with the atoms relaxed from where r²SCAN left them after a search in PBEsol, and also from where the other hybrid did, and corrected for its size", "program": "Our DFT code, after the semilocal runs in VASP 6.6.1, with our own scripts for the search, the relaxations and the size correction", "known_error": "As it's run here, against 9 measured levels of interstitials (all in Si or Ge), this method was 0.13 eV off on average, or 12% of the gap (28% at worst), where guessing mid-gap is 26% off. Any that it didn't find in the gap (2) count as at its edge. That missed our pass mark, since it lacked over a fifth of the levels. It gave no value for 1 more. The tests of the method as it's run here weren't blind: the calculation, and our rules for which values count, were refined after results on those cases had been seen, though nothing was fitted to them."}, "values": {"stable_charges": null, "transition_levels": null}}, "DD-RSH-CAM": {"method": {"name": "DD-RSH-CAM supercell at one k-point, with the atoms relaxed from where r²SCAN left them after a search in PBEsol, and also from where the other hybrid did, and corrected for its size", "program": "Our DFT code, after the semilocal runs in VASP 6.6.1, with our own scripts for the search, the relaxations and the size correction", "known_error": "As it's run here, against 9 measured levels of interstitials (all in Si or Ge), this method was 0.23 eV off on average, or 20% of the gap (54% at worst), and mostly too high, where guessing mid-gap is 26% off. Any that it didn't find in the gap (2) count as at its edge. That missed our pass mark, since it lacked over a fifth of the levels. It gave no value for 1 more. The tests of the method as it's run here weren't blind: the calculation, and our rules for which values count, were refined after results on those cases had been seen, though nothing was fitted to them."}, "values": {"stable_charges": null, "transition_levels": null}}}, "agreement": "No functional gave this defect settled charges or levels, so there are none to compare. At a charge of 0 their spins differ, with a net moment of 2 μB in r²SCAN, 2 μB in HSE06 and 4 μB in DD-RSH-CAM.", "explaining_quantities": {"about": "These are for the first supercell, and the charges that came out stable, except those whose energy is only an estimate. Each functional relaxes from the last one's structure, and stops once it's predicted to gain under 8 meV more (16 in r²SCAN, after its first step), so distances may be a few hundredths of an Å off its own minimum, or still the last one's. One k-point can split bonds that should be equal, by as much as 6% for a soft centre in a narrow gap, and so a splitting of that size doesn't show a real distortion. A guest's move off its site may be false too. Orbitals are Kohn–Sham ones at the supercell's one k-point, which misses the band edges, and count from that functional's own valence-band top with no correction for the cell's charge, so they aren't transition levels. The nearest atoms needn't all be bonded.", "host_band_edges_on_r²SCAN's_structure_with_the_mean_potentials_aligned": {"r²SCAN": {"valence_band_top_eV": 0.0, "conduction_band_bottom_eV": 4.98}, "HSE06": {"valence_band_top_eV": -0.69, "conduction_band_bottom_eV": 5.08}}, "r²SCAN": {"moments_and_shares": "within VASP's atomic spheres", "by_charge": {"+2": {"is_settled": false, "nearest_atoms_Å": {"N": [2.38, 2.38, 2.39, 2.39, 2.39, 2.39], "Si": [2.83, 2.83, 2.83, 2.83, 2.85, 2.85]}, "largest_move_of_a_host_atom_Å": 0.14, "the_cell's_moment_μB": 4, "moment_on_the_guest_μB": 3.57, "highest_filled_orbital": {"eV": -0.15, "percent_on_the_guest": 93}, "lowest_empty_orbital": {"eV": 0.81, "percent_on_the_guest": 96}}, "+1": {"is_settled": false, "nearest_atoms_Å": {"N": [2.44, 2.44, 2.44, 2.44, 2.44, 2.44], "Si": [2.8, 2.8, 2.8, 2.8, 2.8, 2.8]}, "largest_move_of_a_host_atom_Å": 0.08, "the_cell's_moment_μB": 3, "moment_on_the_guest_μB": 2.86, "highest_filled_orbital": {"eV": 1.9, "percent_on_the_guest": 96}, "lowest_empty_orbital": {"eV": 3.91, "percent_on_the_guest": 94}}, "0": {"is_settled": false, "nearest_atoms_Å": {"N": [2.44, 2.46, 2.46, 2.48, 2.48, 2.5], "Si": [2.75, 2.76, 2.77, 2.78, 2.78, 2.79]}, "largest_move_of_a_host_atom_Å": 0.06, "the_cell's_moment_μB": 2, "moment_on_the_guest_μB": 2.22, "highest_filled_orbital": {"eV": 3.73, "percent_on_the_guest": 94}, "lowest_empty_orbital": {"eV": 5.09, "percent_on_the_guest": 41}}, "-3": {"is_settled": false, "nearest_atoms_Å": {"N": [2.11, 2.32], "Si": [2.14, 2.2, 2.39, 2.53]}, "largest_move_of_a_host_atom_Å": 1.17, "the_cell's_moment_μB": 1, "moment_on_the_guest_μB": 1.26, "highest_filled_orbital": {"eV": 2.83, "percent_on_the_guest": 88}, "lowest_empty_orbital": {"eV": 4.52, "percent_on_the_guest": 87}}}}, "HSE06": {"moments_and_shares": "Hirshfeld's and Voronoi's, in our DFT code", "by_charge": {"+2": {"is_settled": false, "nearest_atoms_Å": {"N": [2.37, 2.37, 2.38, 2.38, 2.38, 2.38], "Si": [2.83, 2.83, 2.83, 2.83, 2.84, 2.84]}, "largest_move_of_a_host_atom_Å": 0.14, "the_cell's_moment_μB": 4, "moment_on_the_guest_μB": 3.65, "highest_filled_orbital": {"eV": -0.4, "percent_on_the_guest": 0}, "lowest_empty_orbital": {"eV": 2.71, "percent_on_the_guest": 84}}, "+1": {"is_settled": false, "no_atom_moved_in_this_functional": true, "nearest_atoms_Å": {"N": [2.44, 2.44, 2.44, 2.44, 2.44, 2.44], "Si": [2.8, 2.8, 2.8, 2.8, 2.8, 2.8]}, "largest_move_of_a_host_atom_Å": 0.08, "the_cell's_moment_μB": 3, "moment_on_the_guest_μB": 2.85, "highest_filled_orbital": {"eV": 1.6, "percent_on_the_guest": 86}, "lowest_empty_orbital": {"eV": 5.57, "percent_on_the_guest": 52}}, "0": {"is_settled": false, "nearest_atoms_Å": {"N": [2.45, 2.47, 2.47, 2.48, 2.48, 2.5], "Si": [2.76, 2.76, 2.77, 2.78, 2.78, 2.79]}, "largest_move_of_a_host_atom_Å": 0.05, "the_cell's_moment_μB": 2, "moment_on_the_guest_μB": 2.21, "highest_filled_orbital": {"eV": 4.07, "percent_on_the_guest": 77}, "lowest_empty_orbital": {"eV": 5.97, "percent_on_the_guest": 2}}, "-3": {"is_settled": false, "nearest_atoms_Å": {"N": [2.08, 2.31], "Si": [2.16, 2.18, 2.38, 2.5]}, "largest_move_of_a_host_atom_Å": 1.18, "the_cell's_moment_μB": 1, "moment_on_the_guest_μB": 1.37, "highest_filled_orbital": {"eV": 2.77, "percent_on_the_guest": 55}, "lowest_empty_orbital": {"eV": 5.64, "percent_on_the_guest": 16}}}}, "DD-RSH-CAM": {"moments_and_shares": "Hirshfeld's and Voronoi's, in our DFT code", "by_charge": {"+2": {"is_settled": false, "nearest_atoms_Å": {"N": [2.38, 2.38, 2.38, 2.38, 2.38, 2.38], "Si": [2.83, 2.83, 2.84, 2.84, 2.84, 2.84]}, "largest_move_of_a_host_atom_Å": 0.14, "the_cell's_moment_μB": 4, "moment_on_the_guest_μB": 3.76, "highest_filled_orbital": {"eV": -0.42, "percent_on_the_guest": 0}, "lowest_empty_orbital": {"eV": 5.25, "percent_on_the_guest": 71}}, "+1": {"is_settled": false, "nearest_atoms_Å": {"N": [2.44, 2.44, 2.44, 2.44, 2.44, 2.44], "Si": [2.8, 2.8, 2.8, 2.8, 2.81, 2.81]}, "largest_move_of_a_host_atom_Å": 0.07, "the_cell's_moment_μB": 3, "moment_on_the_guest_μB": 2.92, "highest_filled_orbital": {"eV": 1.58, "percent_on_the_guest": 86}, "lowest_empty_orbital": {"eV": 6.92, "percent_on_the_guest": 26}}, "0": {"is_settled": false, "nearest_atoms_Å": {"N": [2.55, 2.56, 2.56, 2.57, 2.57, 2.57], "Si": [2.78, 2.79, 2.79, 2.79, 2.8, 2.8]}, "largest_move_of_a_host_atom_Å": 0.07, "the_cell's_moment_μB": 4, "moment_on_the_guest_μB": 3.32, "highest_filled_orbital": {"eV": 4.71, "percent_on_the_guest": 40}, "lowest_empty_orbital": {"eV": 6.87, "percent_on_the_guest": 29}}, "-1": {"is_settled": false, "nearest_atoms_Å": {"N": [2.64, 2.64, 2.66, 2.66, 2.68, 2.69], "Si": [2.73, 2.74, 2.74, 2.79, 2.79, 2.8]}, "largest_move_of_a_host_atom_Å": 0.18, "the_cell's_moment_μB": 3, "moment_on_the_guest_μB": 3.08, "highest_filled_orbital": {"eV": 4.78, "percent_on_the_guest": 38}, "lowest_empty_orbital": {"eV": 7.0, "percent_on_the_guest": 8}}, "-3": {"is_settled": false, "nearest_atoms_Å": {"N": [2.14, 2.26, 2.63], "Si": [2.21, 2.28, 2.38, 2.65]}, "largest_move_of_a_host_atom_Å": 1.11, "the_cell's_moment_μB": 1, "moment_on_the_guest_μB": 2.34, "highest_filled_orbital": {"eV": 3.99, "percent_on_the_guest": 29}, "lowest_empty_orbital": {"eV": 6.81, "percent_on_the_guest": 13}}}}}, "structure": {"host": {"relaxed_in": "r²SCAN", "relaxed_by": "our DFT code", "cell": {"a": 7.606, "c": 2.906}, "sites": [["Si", "6h", 0.1754, 0.406, 0.25], ["N", "2c", "1/3", "2/3", 0.25], ["N", "6h", 0.3303, 0.2991, 0.25]], "starting_structure": "a measured one from the Crystallography Open Database"}, "defect_in_r²SCAN": {"supercell_vectors_Å": [[3.803, -6.587, 5.812], [-7.606, 0.0, 5.812], [-3.803, -6.587, -5.812]], "the_16_nearest_atoms_from_the_guest_by_charge_Å": {"+2, not settled": [["N", -2.26, 0.2, 0.72], ["N", 2.26, -0.2, -0.72], ["N", 1.3, 1.87, 0.72], ["N", -1.3, -1.87, -0.72], ["N", -0.96, 2.07, -0.71], ["N", 0.96, -2.07, 0.71], ["Si", -2.24, -1.56, 0.75], ["Si", -2.47, 1.17, -0.75], ["Si", 2.47, -1.17, 0.75], ["Si", 2.24, 1.56, -0.75], ["Si", -0.23, 2.74, 0.75], ["Si", 0.23, -2.74, -0.75], ["N", 2.39, -0.21, 2.19], ["N", -1.01, 2.18, 2.18], ["N", -2.39, 0.21, -2.19], ["N", 1.01, -2.19, -2.19]], "+1, not settled": [["N", -2.32, 0.21, 0.73], ["N", 2.32, -0.21, -0.73], ["N", 1.34, 1.9, 0.73], ["N", -1.34, -1.9, -0.73], ["N", -0.98, 2.11, -0.73], ["N", 0.98, -2.11, 0.73], ["Si", -0.22, 2.69, 0.74], ["Si", -2.44, 1.15, -0.74], ["Si", 2.44, -1.16, 0.74], ["Si", -2.22, -1.54, 0.74], ["Si", 2.22, 1.54, -0.74], ["Si", 0.22, -2.69, -0.74], ["N", 2.41, -0.21, 2.19], ["N", -2.41, 0.21, -2.19], ["N", 1.39, 1.98, -2.19], ["N", -1.39, -1.98, 2.19]], "0, not settled": [["N", -0.98, 2.12, -0.71], ["N", 2.34, -0.23, -0.71], ["N", -1.35, -1.93, -0.71], ["N", -2.35, 0.2, 0.76], ["N", 1.37, 1.92, 0.77], ["N", 1.0, -2.16, 0.76], ["Si", -2.41, 1.13, -0.72], ["Si", 2.2, 1.51, -0.71], ["Si", -0.21, 2.65, 0.77], ["Si", 0.23, -2.67, -0.72], ["Si", -2.19, -1.53, 0.77], ["Si", 2.42, -1.16, 0.77], ["N", -2.44, 0.19, -2.18], ["N", 1.41, 2.0, -2.18], ["N", 1.05, -2.23, -2.18], ["N", -1.03, 2.2, 2.23]], "-3, not settled": [["N", -0.87, 1.79, -0.69], ["Si", 1.66, -1.07, 0.81], ["Si", 0.14, 2.01, 0.89], ["N", -2.13, -0.25, 0.89], ["Si", -2.2, 0.69, -0.62], ["Si", 2.26, 1.01, -0.5], ["N", -1.09, -2.41, -0.57], ["Si", -1.92, -1.98, 0.91], ["N", 1.92, 1.95, 1.04], ["N", 2.83, -0.67, -0.56], ["N", -2.24, -0.29, -2.05], ["N", 1.61, 1.56, -2.07], ["N", -0.78, 1.73, 2.4], ["Si", 0.01, 2.24, -2.1], ["N", 1.3, -2.81, 0.92], ["Si", 0.49, -3.19, -0.54]]}}}, "notes": {"on all the methods": ["Charges from +4 to −4 were calculated, in a supercell of 84 atoms whose images lie 9.6 Å apart. There, at one mean-value k-point, away from Γ, VASP relaxed 39 defect structures with PBEsol, and then, with r²SCAN, the best at each charge that the defect held. A relaxation stops, often at its first step in the second functional, once it is predicted to gain under 4 meV more in the first or 8 meV in the second (16 after its first step), and that gain is counted. One that runs out of steps may have up to 50 meV left. The size correction (after Kumagai and Oba) uses a static permittivity of 7.7 to 7.8 by axis.", "Only its likeliest places were calculated, so a lower one may have been missed.", "A guest that takes a host atom's site, and leaves that atom between the others, can count as this defect too, but the search often misses such forms. The values aren't compared with those of the two as separate defects, which may cost less.", "Only the nearest neighbours are listed, so longer bonds may be left out.", "Every value leaves out spin–orbit coupling, which in r²SCAN hardly changes the host's gap.", "The host was relaxed with its symmetry kept. On a coarser k-mesh that both codes took, VASP's gap with the supercell's PAW files differs from our DFT code's in HSE06 by −0.003 eV (−0.1%), and in DD-RSH-CAM by +0.005 eV (+0.1%).", "DD-RSH-CAM's share of exact exchange comes from the electronic permittivity in r²SCAN, and wasn't made self-consistent. Fitted to the screening in the random-phase approximation on r²SCAN's bands, its inverse range is 1.46 Å⁻¹.", "The search can miss a lower structure. In the quickest 59 settled defects of a random sample, twelve further random starting structures at each charge that they held lowered the least energy at some Fermi level by over 0.1 eV in 8, in r²SCAN's first supercell, and by up to 1.3 eV (26% of that gap). This record's search had no such random structures.", "To scale any error here, 0.1 eV is 1.7% of this crystal's gap in HSE06. The tests and other runs of ours that the methods' notes cite mostly used earlier builds of the programs."], "on r²SCAN": ["At a charge of +3, HSE06's search found another spin lower, by up to 1.06 eV. That may not have been run or counted in r²SCAN, so its energy there may be too high, and a level wrong or missing.", "The band edges are HSE06's, by our DFT code, 5.8 eV apart, with the top placed by VASP. Aligned by the mean electrostatic potential, HSE06's valence-band top lies 0.69 eV below r²SCAN's, and its conduction-band bottom 0.10 eV above r²SCAN's, whose gap is 4.98 eV with the supercell's settings. Unless it is said below, a deep level stays put while those edges move, so its depth changes by that edge's shift.", "The defect's levels aren't settled, since at a charge of +1 a run didn't finish or didn't settle.", "The study goes on without counting those runs of the defect, so none of the numbers below is settled. As the Fermi level rises through the gap, the defect's charge goes from +2 to +1, then 0, then −3. (+2/+1) lies 1.34 eV above the valence-band top and 4.43 eV below the conduction-band bottom. (+1/0) lies 4.31 eV above the valence-band top and 1.46 eV below the conduction-band bottom. (0/−3) lies 5.06 eV above the valence-band top and 0.71 eV below the conduction-band bottom. It takes more than one electron at once (negative U), and there the charge −1 lies 0.41 eV higher and −2 lies 0.33 eV higher.", "At a charge of +2, with four unpaired electrons and 93% of the atoms' spin on one Fe, it has 6 N at 2.39 Å and 6 Si at 2.84 Å. At a charge of +1, with three unpaired electrons and 97% of the atoms' spin on one Fe, it has 6 N at 2.44 Å and 6 Si at 2.80 Å. At a charge of 0, with two unpaired electrons and 95% of the atoms' spin on one Fe, it has 6 N at 2.44 to 2.50 Å and 6 Si at 2.75 to 2.79 Å. At a charge of −3, with one unpaired electron and 87% of the atoms' spin on one Fe, it has 2 N at 2.11 to 2.32 Å and 4 Si at 2.14 to 2.53 Å, and one Si atom has moved 1.2 Å towards it.", "Formation energy, not settled: 3.50 eV with the Fermi level in mid-gap (−0.72 eV at the valence-band top and 2.80 eV at the conduction-band bottom), under the conditions of growth that favour the defect most, with a chemical potential, counted from the element at 0 K, of 0.00 eV for Fe, in equilibrium with elemental Fe. Where the energy is below zero, the defect would form until it had moved the Fermi level.", "At a charge of 0 the defect can capture a hole from the valence-band top, which frees 4.31 eV. Its luminescence isn't settled, since its levels aren't, so these numbers are only for information. The atoms then move, by 0.7 amu^½ Å in mass-weighted distance, and give 0.51 eV to phonons, so the emission peaks at 3.80 eV. Of that relaxation, 0.25 eV is the correction for the cell's size, mostly for the ions' polarisation beyond it. The motion and its forces are only those within the cell. By the forces that set off that motion, the phonons' mean energy is 91 meV, and so the Huang–Rhys factor is 5.6. That makes the band 0.51 eV wide at half its height in the cold, and 0.52 eV at 300 K. The two states' parabolas cross 7.1 eV up, which is the classical barrier to capture without light. Any error in HSE06's gap passes into these energies.", "At a charge of +1 at least one starting structure didn't settle, or moved atoms too far out for this cell, and is left out. Where Fe has a partly filled d or f shell, its levels are less sure, since r²SCAN misplaces such a shell.", "The chemical potentials rest on energies at 0 K in r²SCAN, by our DFT code, of the elements, the host and any competing phases, each relaxed within its symmetry and searched for lower magnetic states in small cells. Those phases were picked from lists of known and predicted crystals by earlier calculations and learned potentials' estimates, so one may have been missed. Unmeasured cells that seem to be only the host with a little of the guest weren't counted."], "on HSE06": ["The defect's levels aren't settled, since at a charge of +1 a run didn't finish or didn't settle. The study goes on without counting those runs of the defect, so none of the numbers below is settled.", "Our DFT code then relaxed the perfect cell and 13 of the defect's structures in HSE06, on the same lattice. The perfect cell's atoms hardly moved. The valence-band top and the gap of 5.77 eV are HSE06's by our DFT code for the crystal's own cell, whose atoms were relaxed likewise, but on a k-mesh and with its symmetry kept. That hardly changed the gap.", "At each structure's end our DFT code searched for a lower electronic state, with the net spin free. The atoms were held in that search, so it can miss a state that is lower only once they have moved. At a charge of +3 the state that counts is that search's, with five unpaired electrons, and lies 1.06 eV below the state with one unpaired electron from which the search began, which is part of its gain on relaxing.", "At a charge of +3 the defect was also relaxed from the structure and spin that it has in DD-RSH-CAM, which gave no clearly lower state that it holds tightly. At a charge of 0 the defect was also relaxed from the structure and spin that it has in DD-RSH-CAM, which gave no clearly lower state that it holds tightly.", "As the Fermi level rises through the gap, the defect's charge goes from +2 to +1, then 0, then −3. (+2/+1) lies 1.49 eV above the valence-band top and 4.28 eV below the conduction-band bottom. (+1/0) lies 4.70 eV above the valence-band top and 1.06 eV below the conduction-band bottom. (0/−3) lies 5.13 eV above the valence-band top and 0.63 eV below the conduction-band bottom. It takes more than one electron at once (negative U), and there the charge −1 lies 0.29 eV higher and −2 lies 0.66 eV higher.", "Counting from the valence-band top, the study from r²SCAN's energies, in the same gap, has (+2/+1) at 1.34 eV; (+1/0) at 4.31 eV; (0/−3) at 5.06 eV.", "At a charge of +2, with four unpaired electrons and 91% of the atoms' spin on one Fe, it has 6 N at 2.38 Å and 6 Si at 2.83 Å. At a charge of +1, with three unpaired electrons and 95% of the atoms' spin on one Fe, it has 6 N at 2.44 Å and 6 Si at 2.80 Å. At a charge of 0, with two unpaired electrons and 89% of the atoms' spin on one Fe, it has 6 N at 2.45 to 2.50 Å and 6 Si at 2.76 to 2.79 Å. At a charge of −3, with one unpaired electron and 77% of the atoms' spin on one Fe, it has 2 N at 2.08 to 2.31 Å and 4 Si at 2.16 to 2.50 Å, and one Si atom has moved 1.2 Å towards it.", "The defect's own relaxation in HSE06 gained 1.08 eV at +3, 0.01 eV at +2, 0.00 eV at +1, 0.01 eV at 0, 0.10 eV at −1, 0.02 eV at −2, 0.02 eV at −3 and 0.05 eV at −4.", "At a charge of +2 the defect can capture an electron from the conduction-band bottom, which frees 4.28 eV. Its luminescence isn't settled, since its levels aren't, so these numbers are only for information. The atoms then move, by 0.8 amu^½ Å in mass-weighted distance, and give 0.59 eV to phonons, so the emission peaks at 3.69 eV. Of that relaxation, 0.24 eV is the correction for the cell's size, mostly for the ions' polarisation beyond it. The motion and its forces are only those within the cell. By the forces that set off that motion, the phonons' mean energy is 92 meV, and so the Huang–Rhys factor is 6.4. That makes the band 0.55 eV wide at half its height in the cold, and 0.56 eV at 300 K. The two states' parabolas cross 5.8 eV up, which is the classical barrier to capture without light. Any error in HSE06's gap passes into these energies.", "At a charge of +1 at least one starting structure didn't settle, or moved atoms too far out for this cell, and is left out. Where Fe has a partly filled d or f shell, its levels are less sure, since its starting structures and spins come from semilocal functionals, and a hybrid too can misplace such a shell."], "on DD-RSH-CAM": ["The defect's levels aren't settled, since at a charge of +1 a run didn't finish or didn't settle. The study goes on without counting those runs of the defect, so none of the numbers below is settled.", "Our DFT code then relaxed the perfect cell and 13 of the defect's structures in DD-RSH-CAM, on the same lattice. The perfect cell's atoms moved by up to 0.01 Å, which gained 0.00 eV, and the defect's structures were given the same moves beforehand. The valence-band top and the gap of 6.87 eV are DD-RSH-CAM's by our DFT code for the crystal's own cell, whose atoms were relaxed likewise, but on a k-mesh and with its symmetry kept. That hardly changed the gap. DD-RSH-CAM's share of exact exchange falls from 100% at short range to 25% at long range, which is the inverse of the crystal's electronic permittivity, and is half way between at 0.3 Å.", "At each structure's end our DFT code searched for a lower electronic state, with the net spin free. The atoms were held in that search, so it can miss a state that is lower only once they have moved. At a charge of +3 the state that counts is that search's, with three unpaired electrons, and lies 1.67 eV below the state with one unpaired electron from which the search began, which is part of its gain on relaxing. At a charge of 0 the state that counts is that search's, with four unpaired electrons, and lies 0.17 eV below the state with two unpaired electrons from which the search began, which is part of its gain on relaxing. At a charge of −4 the state that counts is that search's, with opposed moments and no net spin, and lies 0.04 eV below the state with no net spin from which the search began, which is part of its gain on relaxing.", "At a charge of 0 the defect was also relaxed from the structure and spin that it has in HSE06, which gave no clearly lower state that it holds tightly. At a charge of −4 the defect was also relaxed from the structure and spin that it has in HSE06, which gave no clearly lower state that it holds tightly.", "As the Fermi level rises through the gap, the defect's charge goes from +2 to +1, then 0, then −1, then −3. (+2/+1) lies 2.94 eV above the valence-band top and 3.93 eV below the conduction-band bottom. (+1/0) lies 5.69 eV above the valence-band top and 1.18 eV below the conduction-band bottom. (0/−1) lies 6.12 eV above the valence-band top and 0.75 eV below the conduction-band bottom. (−1/−3) lies 6.31 eV above the valence-band top and 0.56 eV below the conduction-band bottom. It takes more than one electron at once (negative U), and there the charge −2 lies 1.24 eV higher.", "Counting from the valence-band top, the study from r²SCAN's energies, in HSE06's gap of 5.8 eV, has (+2/+1) at 1.34 eV; (+1/0) at 4.31 eV; (0/−3) at 5.06 eV. That puts (+2/+1) 4.43 eV, (+1/0) 1.46 eV and (0/−3) 0.71 eV below HSE06's conduction-band bottom.", "At a charge of +2, with four unpaired electrons and 94% of the atoms' spin on one Fe, it has 6 N at 2.38 Å and 6 Si at 2.84 Å. At a charge of +1, with three unpaired electrons and 97% of the atoms' spin on one Fe, it has 6 N at 2.44 Å and 6 Si at 2.80 Å. At a charge of 0, with four unpaired electrons and 83% of the atoms' spin on one Fe, it has 6 N at 2.56 Å and 6 Si at 2.79 Å. At a charge of −1, with three unpaired electrons and 93% of the atoms' spin on one Fe, it has 6 N at 2.64 to 2.69 Å and 6 Si at 2.73 to 2.80 Å. At a charge of −3, with one unpaired electron and 63% of the atoms' spin on one Fe, it has 2 N at 2.14 to 2.26 Å and 3 Si at 2.21 to 2.38 Å, and one Si atom has moved 1.1 Å towards it.", "The defect's own relaxation in DD-RSH-CAM gained 2.44 eV at +3, 0.01 eV at +2, 0.00 eV at +1, 0.27 eV at 0, 0.14 eV at −1, 0.33 eV at −2, 0.14 eV at −3 and 0.38 eV at −4.", "At a charge of +2 the defect can capture an electron from the conduction-band bottom, which frees 3.93 eV. Its luminescence isn't settled, since its levels aren't, so these numbers are only for information. The atoms then move, by 0.8 amu^½ Å in mass-weighted distance, and give 0.63 eV to phonons, so the emission peaks at 3.29 eV. Of that relaxation, 0.25 eV is the correction for the cell's size, mostly for the ions' polarisation beyond it. The motion and its forces are only those within the cell. By the forces that set off that motion, the phonons' mean energy is 93 meV, and so the Huang–Rhys factor is 6.8. That makes the band 0.57 eV wide at half its height in the cold, and 0.59 eV at 300 K. The two states' parabolas cross 4.3 eV up, which is the classical barrier to capture without light. Any error in DD-RSH-CAM's gap passes into these energies.", "At a charge of +1 at least one starting structure didn't settle, or moved atoms too far out for this cell, and is left out. Where Fe has a partly filled d or f shell, its levels are less sure, since its starting structures and spins come from semilocal functionals, and a hybrid too can misplace such a shell."]}, "run_times": ["HSE06 single point, with a search for lower states, in our DFT code (84 atoms): 217 s on 8 vCPUs (AMD EPYC).", "HSE06 relaxation, with a search for lower states, in our DFT code, 12 runs (84 to 85 atoms): 79 to 1,657 s each on 8 vCPUs (AMD EPYC, Intel Xeon).", "HSE06 band edges of the host in our DFT code (14 atoms): 9 s on 16 vCPUs (AMD EPYC).", "HSE06 relaxation of the host's own cell in our DFT code (14 atoms): 15 s on 8 vCPUs (AMD EPYC).", "HSE06 band edges of the host in our DFT code (14 atoms): 36 s on 8 vCPUs (Intel Xeon).", "DD-RSH-CAM single point, with a search for lower states, in our DFT code (84 atoms): 264 s on 8 vCPUs (AMD EPYC).", "DD-RSH-CAM relaxation, with a search for lower states, in our DFT code, 12 runs (84 to 85 atoms): 142 to 6,786 s each on 8 vCPUs (AMD EPYC, Intel Xeon).", "DD-RSH-CAM band edges of the host in our DFT code (14 atoms): 12 s on 16 vCPUs (AMD EPYC).", "DD-RSH-CAM relaxation of the host's own cell in our DFT code (14 atoms): 55 s on 8 vCPUs (Intel Xeon).", "DD-RSH-CAM band edges of the host in our DFT code (14 atoms): 49 s on 8 vCPUs (Intel Xeon).", "HSE06 relaxation, with a search for lower states, in our DFT code, 2 runs (85 atoms): 34 to 40 s each on one H200.", "HSE06 single point, with a search for lower states, in our DFT code (85 atoms): 17 s on one H200.", "DD-RSH-CAM relaxation, with a search for lower states, in our DFT code, 2 runs (85 atoms): 51 to 59 s each on one H200.", "DD-RSH-CAM single point, with a search for lower states, in our DFT code (85 atoms): 26 s on one H200."]}